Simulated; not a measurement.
{"formula": "SrSeBr", "space_group": "Cmce", "property": "optical response and colour of a metal", "method": {"name": "r²SCAN+rVV10", "program": "dft", "known_error": "In our tests on 21 metals, its reflectance near 633 nm missed the measured one by 4 percentage points in the median, but by 19 to 28 in copper, TiN and AuAl₂, and in an earlier test by 38 in VN."}, "notes": ["The spectrum is that of independent particles, without local fields or spin–orbit coupling. The free electrons' damping isn't calculated, but taken as 0.1 eV. The transitions between bands are smeared by 0.1 eV, and their lifetimes, which would smooth peaks and dips, are left out.", "The lowest plasmon is taken as the first energy at which ε₁ rises through zero with an ε₂ under 2, or under 5 if that zero is sharp. The strongest peak of energy loss can lie far higher."], "caution": "Some of these results are doubtful; see the notes after them.", "structure": {"cell": {"a": 5.508, "b": 16.507, "c": 7.952}, "sites": [["Sr", "8f", 0, 0.1238, 0.0359], ["Se", "8e", 0.25, 0.4809, 0.25], ["Br", "8f", 0, 0.1972, 0.4023]], "relaxed_in": "r²SCAN+rVV10", "starting_structure": "a calculated one from the Alexandria database"}, "values": {"unscreened_plasma_energy_of_free_electrons_eV": 3.76, "least_unscreened_plasma_energy_over_polarisations_eV": 0.03, "polarisation_of_plasmon_and_onset": "along a", "lowest_plasmon_eV": 3.27, "interband_onset_eV": 0.87, "width_of_clear_window_above_plasmon_eV": 1.17, "reflectance_percent": {"450 nm": 33, "550 nm": 36, "633 nm": 36, "650 nm": 36}, "permittivity_at_633_nm": {"ε1": 0.13, "ε2": 0.52}, "interband_ε2": {"0.5 eV": 0.04, "0.75 eV": 0.26, "1 eV": 1.3, "1.25 eV": 1.0, "1.5 eV": 0.66, "2 eV": 0.32, "3 eV": 0.13, "5 eV": 1.5}, "colour_CIELAB": {"L*": 66, "a*": -1, "b*": 3, "C*": 3}, "sunlight_absorbed_by_an_opaque_piece_percent": 64, "daylight_through_a_10_nm_film_percent": 80, "width_of_hyperbolic_range_eV": 2.85, "absorption_of_a_small_sphere_in_water_um2_per_um3": {"400 to 700 nm": 30, "700 to 1350 nm": 1.6}, "mean_interband_ε2_from_800_to_2500_nm": 0.72}, "ground_state": {"method": "r²SCAN+rVV10", "program": "dft", "energy_above_hull_meV_per_atom": 50, "magnetic_order": "none"}, "notes_on_the_results": {"notes": ["A reflectance is a flat surface's at normal incidence, and the colour is that of its mirror reflection in daylight. They and ε are means over polarisations. The film is free-standing, and the sunlight is AM1.5G. The sphere is far smaller than the wavelength, and a value for a range is a mean over photon energy.", "The crystal is so anisotropic that the film is calculated from the whole tensor of ε, and not from its mean. The film's value is the daylight that passes through flat grains which are much wider than the wavelength, averaged over all their orientations, for unpolarised light that falls face on. A single crystal 10 nm thick would pass 57 to 96%, depending on its orientation. A film whose grains are far smaller than its thickness would pass 73%, by Bruggeman's effective medium. We haven't tested either model of the grains against a measured film, and grains of a size between them can give a value outside both.", "The free electrons' plasma energy is 3.76 eV (6.3 along a, 0.0 along b and 1.6 along c). The plasmon is given for light polarised along a, where the crystal conducts best. With the transitions between bands, the lowest plasmon lies at 3.27 eV, where that polarisation's ε₁ rises through zero and ε₂, with the free electrons' part, is 0.32. By axis, the lowest plasmons are: 3.27 eV along a, none under 8 eV along b and 0.78 eV along c.", "Up to 8 eV, the mean ε₂ of the transitions between bands has local peaks of 1.3 at 1.1 eV and 6.3 at 7.1 eV. For light polarised along a, the ε₂ of the transitions between bands first reaches 1 at 0.87 eV. It stays under 1 from the plasmon up to 4.45 eV, which is a clear window of 1.17 eV.", "At 633 nm, by axis, ε is −7.3 + 1.4i along a, 4.3 + 0.03i along b and 3.3 + 0.12i along c. Depending on the polarisation, it reflects 88% along a, 12% along b and 9% along c, a contrast of 80 points by the unrounded values.", "Between 0.5 and 5 eV, a small sphere of it in water absorbs with its most prominent peak at 2.44 eV, where its cross-section for each volume is 108 μm² per μm³ and ε is −3.5 + 0.80i for the polarisation that absorbs most. The sphere's plasmon needs ε₁ near −3.5 and a small ε₂.", "From 0.3 eV, the lowest energy that is looked at, to 3.15 eV the crystal is hyperbolic: ε₁ is negative for one polarisation and positive for another, and in both larger in size than ε₂. The loss matters least at 0.80 eV, where ε is −55 + 7.9i along a, 4.2 + 0.01i along b and 0.16 + 1.3i along c. Its upper end is set by the negative ε₁, and just beyond it ε is −0.35 + 0.37i along a.", "Its free electrons move almost only along one direction. Such a metal often opens a gap by a Peierls distortion, which needs a larger cell or less symmetry than the relaxation allows."]}, "run_times": {"this_property": ["r²SCAN+rVV10 single point with independent-particle optics (12 atoms, 160 k-points, 80-point k-mesh for the optics, 186 bands, k·p interpolation between the k-points): 82 s on 16 vCPUs (Intel Xeon)."]}}